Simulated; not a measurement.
{"formula": "Na3Ho3HfS8", "space_group": "R-3m", "property": "orbital make-up of the electronic states", "method": {"name": "r²SCAN, with Löwdin's projections of the states", "program": "our DFT code", "known_error": "In our tests on 61 crystals, our DFT code and VASP agreed within 0.05 eV on a centre and 1 point on a share nine times in ten, but another choice of orbitals often changes a share by 10 to 60% of itself, and typically moves a centre by 0.1 eV, or by 0.3 for an early metal's d and 0.7 for a metal's p."}, "notes": ["Our DFT code projects the states on free atoms' orbitals, made orthogonal by Löwdin's method, and our own script averages over energy, so counts and shares are approximate.", "A shell's centre is the mean energy of the middle 80% of its filled states, over all its element's atoms, and its marks are the means around their 10% and 90% points. Its count includes its share of the bonds, so a formally empty shell has one too.", "Energies are from the valence-band top, and states are counted down to −17 eV. A shell may have gaps between its marks, so its centre is a mean and needn't be a level. Weight in a distant band can pull a mark far out, and the centre too.", "The shares of the highest filled and the lowest empty state are means over any states that are degenerate with them. Those within 0.3 eV can differ, since a flatter band nearby can outweigh that state.", "The rest of the states lies in shells that aren't named, such as most elements' outer s, or in no orbital, as between the atoms. Most metals' empty p shells aren't projected on, so their neighbours' counts and shares take in part of that weight.", "The d shell of Ho is wide enough to take in part of the neighbours' states, so its weight in the filled states can be too high.", "These states are calculated without spin–orbit coupling, which would split Hf 5d.", "The remaining notes are on the crystal's structure and ground state.", "Ho is calculated as trivalent, with its 4f electrons held in the core, so their moment and levels are left out. Its PAW file is pslibrary's, regenerated with an added f projector that was set by agreement with VASP.", "The gap in r²SCAN is usually too narrow, but the 4f levels that are left out, above all Pr's and Tb's, can really lie inside a wide gap, and make the real one narrower still.", "The ground state's values with spin–orbit coupling are our DFT code's without it, plus the changes that VASP finds in r²SCAN, since our DFT code can't add it with our PAW files that hold 4f electrons in the core."], "values": {"filled_shells": {"Ho 5d": {"electrons_per_atom": 1.8, "centre_eV": null, "lower_mark_eV": null, "upper_mark_eV": -1.2}, "Hf 5d": {"electrons_per_atom": 2.5, "centre_eV": null, "lower_mark_eV": null, "upper_mark_eV": -1.6}, "S 3p": {"electrons_per_atom": 4.8, "centre_eV": -1.72, "lower_mark_eV": -3.1, "upper_mark_eV": -0.5}}, "shares_within_0.3_eV_of_the_valence_band_top_percent": {"S 3p": 96, "Ho 5d": 2, "the rest": 2}, "shares_within_0.3_eV_of_the_conduction_band_bottom_percent": {"Ho 5d": 43, "Hf 5d": 35, "S 3p": 12, "the rest": 10}, "shares_of_the_highest_filled_state_percent": {"S 3p": 99, "the rest": 1}, "shares_of_the_lowest_empty_state_percent": {"Ho 5d": 47, "Hf 5d": 33, "S 3p": 11, "the rest": 9}}, "structure": {"cell": {"a": 7.787, "c": 19.986}, "sites": [["Na", "9d", 0.5, 0, 0.5], ["Ho", "9e", 0.5, 0, 0], ["Hf", "3a", 0, 0, 0], ["S", "6c", 0, 0, 0.2576], ["S", "18h", 0.1579, 0.8421, 0.0724]], "relaxed_in": "r²SCAN", "starting_structure": "a calculated one from the Alexandria database"}, "ground_state": {"method": "r²SCAN", "program": "our DFT code", "energy_above_hull_meV_per_atom": 0, "magnetic_order_without_4f_moments": "none"}, "notes_on_the_results": {"notes": ["Part of Ho 5d lies far down, among the s bands, which pull its lower mark down to −11.4 eV, and can pull its centre too, which comes out at −3.24 eV, so neither is given as a value.", "Part of Hf 5d lies far down, among the s bands, which pull its lower mark down to −10.8 eV, and can pull its centre too, which comes out at −3.19 eV, so neither is given as a value."]}, "run_times": {"this_property": ["Our DFT code, r²SCAN single point with density of states (15 atoms, 4×4×4 k-mesh, 9×9×9 k-mesh for the density of states): 29 s on 16 vCPUs (Intel Xeon)."]}}